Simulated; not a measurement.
{"formula": "Ce2H2IBr3", "space_group": "P3m1", "property": "relaxed structure and formation energy", "method": {"name": "r²SCAN+rVV10", "program": "dft", "known_error": "On layered crystals in our tests, it missed measured formation enthalpies by 0.08 eV per atom and volumes by 1.9% on average. Its competing phases and elements may have used any of our builds. Put on one zero, their energies agreed within 0.13 meV per atom in nine of ten, but about one magnetic run in fifty ended in another state."}, "notes": ["A learned potential took the relaxation's first steps, and DFT finished it. No distortion of lower symmetry was looked for, except any that an order of spins or orbitals brings, so the crystal may be unstable against one.", "The values with spin–orbit coupling rest on a further run, with no atom moved and the spins started along c. All the others leave it out.", "The hull is built from a list of measured and predicted phases of these elements, in the same method. Most of those were relaxed by a learned potential and then loosely by DFT, which in a few left the potential's cell as it was.", "The formation energy leaves out zero-point energy, which matters with so much hydrogen.", "A label such as Ce1 counts that element's sites, in the structure's order.", "Our list of phases has no other structure of this formula, so none was compared.", "r²SCAN leaves the 4f electron of trivalent Ce at the Fermi level, which can make an insulator a metal. A partly filled 4f shell has several states in r²SCAN, and a calculation can end in one that is up to 0.1 eV per atom above the lowest.", "Its gap is called direct or indirect in the zone of the magnetic cell, which is 4 times as large as the crystal's primitive cell and folds its bands.", "Beside the open 4f shell of trivalent Ce, Eu or Yb, the gap in r²SCAN+rVV10 usually opens at the 4f levels, and was 4 to 8 times too narrow in our tests on five oxides.", "r²SCAN+rVV10 can choose the wrong magnetic order, or give one to a crystal that really has none.", "The moment on Ce is the spin alone, without the orbital moment, which opposes the spin and is usually larger."], "caution": "Some of these results are doubtful; see the notes after them.", "values": {"formation_energy_eV_per_atom": -1.66, "energy_above_hull_meV_per_atom": 1, "cohesive_energy_eV_per_atom": 4.07, "band_gap_eV": 0.79, "gap_is_direct": true, "least_direct_gap_eV": 0.79, "density_g_per_cm3": 5.24, "volume_Å3_per_atom": 25.7, "magnetic_order": "antiferromagnetic", "kind_of_order_is_decided_in_this_method": false, "net_moment_μB_per_formula_unit": 0.0, "formation_energy_with_spin_orbit_eV_per_atom": -1.654, "band_gap_with_spin_orbit_eV": 0.69, "dimensions_of_bonding": 2, "is_polar": true, "nearest_neighbours_Å": {"Ce–H": 2.35, "Ce–Br": 3.03, "H–I": 3.2}, "neighbours": {"Ce1": "3 H at 2.35 Å, 3 Br at 3.03 Å and 3 I at 3.22 Å", "Ce2": "3 H at 2.35 Å and 6 Br at 3.04 Å", "H1 and H2": "3 Ce at 2.35 Å", "I": "3 H at 3.20 Å and 3 Ce at 3.22 Å", "Br1, Br2 and Br3": "3 Ce at 3.03 to 3.04 Å"}, "lowest_mixture_of_other_formulas": [{"formula": "CeHBr2", "space_group": "P6_3/mmc", "share_of_atoms": 0.75, "formation_energy_eV_per_atom": -1.742, "structure_is_by_analogy": true}, {"formula": "CeHI2", "space_group": "P6_3/mmc", "share_of_atoms": 0.25, "formation_energy_eV_per_atom": -1.418, "structure_is_from": "OQMD"}], "energy_above_that_mixture_meV_per_atom": 1}, "structure": {"cell": {"a": 4.068, "c": 14.344}, "sites": [["Ce", "1a", 0, 0, 0], ["Ce", "1a", 0, 0, 0.4831], ["H", "1b", "1/3", "2/3", 0.4832], ["H", "1c", "2/3", "1/3", 0.9974], ["I", "1b", "1/3", "2/3", 0.8461], ["Br", "1b", "1/3", "2/3", 0.1338], ["Br", "1c", "2/3", "1/3", 0.3486], ["Br", "1c", "2/3", "1/3", 0.6178]], "relaxed_in": "r²SCAN+rVV10", "before_relaxation": {"source": "a calculated one from the Open Quantum Materials Database", "space_group": "P3m1", "cell": {"a": 4.118, "c": 14.899}, "sites": [["Ce", "1a", 0, 0, 0], ["Ce", "1a", 0, 0, 0.4908], ["H", "1b", "1/3", "2/3", 0.4914], ["H", "1c", "2/3", "1/3", 0.9967], ["I", "1b", "1/3", "2/3", 0.851], ["Br", "1b", "1/3", "2/3", 0.1306], ["Br", "1c", "2/3", "1/3", 0.3598], ["Br", "1c", "2/3", "1/3", 0.622]]}}, "notes_on_the_results": {"notes": ["Through its 3 H, 3 I and 3 Br, Ce1 shares faces with 6 Ce. Through its 3 H and 6 Br, Ce2 shares faces with 6 Ce.", "The strongest bonds, judged by their lengths, form layers, and the shortest contact between those is Br–Br at 3.87 Å.", "The formation energy is relative to fcc Ce, H₂ molecules, solid I₂ and solid Br₂.", "The magnetic order is undecided, since the states that were compared may fill their orbitals differently."]}, "run_times": {"relaxation_and_ground_state": ["The learned potential PET-MAD, first guess at the structure, which DFT may not use (8 atoms): 13 s on 4 vCPUs (AMD EPYC).", "r²SCAN+rVV10 single point, 6 runs (spin-polarised): from 1.8 min (8 atoms, 72 k-points, light settings) to 4.2 min (8 atoms, 96 k-points, light settings) on 4 vCPUs (Intel Xeon), summing to 21 min.", "r²SCAN+rVV10 single point, 9 runs (spin-polarised): from 29 s (8 atoms, 288 k-points) to 41 min (32 atoms, 48 k-points) on 16 vCPUs, summing to 59 min.", "r²SCAN+rVV10 relaxation, 3 runs (spin-polarised): from 99 s (8 atoms, 225 k-points, 2 steps) to 5.4 min (16 atoms, 40 k-points, 8 steps) on 16 vCPUs (Intel Xeon), summing to 9.4 min.", "r²SCAN+rVV10 relaxation, 3 runs (spin-polarised): from 4.6 min (16 atoms, 96 k-points, 2 steps) to 51 min (32 atoms, 48 k-points, 2 steps) on 32 vCPUs (Intel Xeon), summing to 82 min.", "r²SCAN+rVV10 single point (8 atoms, 72 k-points, light settings): 10 s on 4 vCPUs (Intel Xeon).", "r²SCAN+rVV10 relaxation, with its SCF unconverged, 3 runs (spin-polarised): from 3.1 min (32 atoms, 24 k-points) to 16 min (32 atoms, 48 k-points) on 16 vCPUs, summing to 25 min.", "r²SCAN+rVV10 single point with band energies, 3 runs (32 atoms, spin-polarised): from 14 min (48 k-points, bands at 71 k-points) to 28 min (18 k-points, bands at 16 k-points) on 16 vCPUs, summing to 70 min.", "r²SCAN+rVV10 single point with band energies, with its SCF unconverged (32 atoms, 18 k-points, bands at 16 k-points, spin-polarised): 9.4 min on 16 vCPUs (Intel Xeon).", "r²SCAN+rVV10+SOC single point with band energies, with its SCF unconverged (32 atoms, 18 k-points, bands at 16 k-points): 20 min on 16 vCPUs (AMD EPYC).", "r²SCAN+rVV10+SOC single point with band energies (32 atoms, 18 k-points, bands at 16 k-points): 63 min on 16 vCPUs (AMD EPYC).", "Together these used 113 vCPU-hours."]}}